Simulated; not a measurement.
{"formula": "PbCdO3", "space_group": "R-3", "property": "spin–orbit splittings at the band edges", "method": {"name": "r²SCAN with spin–orbit coupling", "program": "dft", "known_error": "In our tests on 11 semiconductors with no atom heavier than tellurium, r²SCAN's split-off energies were typically 5% under the measured ones (in Carrier and Wei, arXiv:cond-mat/0403409), while its gaps are usually too narrow, and its spin splittings have had only one test against measurement (Sakano et al., arXiv:1205.3005)."}, "notes": ["The bands, and so the gap, were made self-consistent with spin–orbit coupling, with no atom moved.", "The crystal has an inversion, which with time reversal keeps every level twofold, so no band's spins are split.", "The remaining notes are on the crystal's structure and ground state.", "The gap of an oxide of Zn, Cd, In or tetravalent Sn in r²SCAN is often half the real one."], "values": {"r²SCAN_gap_without_the_coupling_eV": 0.29, "r²SCAN_gap_with_the_coupling_eV": 0.29, "valence_top_at": "Γ", "conduction_bottom_at": "Γ", "valence_spin_splitting_meV": 0, "valence_spin_splitting_coefficient_α_eV_Å": 0, "conduction_spin_splitting_meV": 0, "conduction_spin_splitting_coefficient_α_eV_Å": 0}, "structure": {"cell": {"a": 5.679, "c": 15.037}, "sites": [["Pb", "6c", 0, 0, 0.1474], ["Cd", "6c", 0, 0, 0.364], ["O", "18f", 0.0171, 0.3034, 0.7531]], "relaxed_in": "r²SCAN", "starting_structure": "a calculated one from the Open Quantum Materials Database"}, "ground_state": {"method": "r²SCAN", "program": "dft", "energy_above_hull_meV_per_atom": 0, "magnetic_order": "none"}, "notes_on_the_results": {"notes": ["Without the coupling, neither edge is a threefold level that lies clear of the other bands, so no split-off energy is given."]}, "run_times": {"this_property": ["r²SCAN+SOC single point with band energies (10 atoms, 5×5×5 k-mesh, with a search for the band edges over many further k-points): 9 s on 16 vCPUs (Intel Xeon)."]}}